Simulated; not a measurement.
{"formula": "Ba2SeO5", "space_group": "I4mm", "property": "infrared spectrum", "method": {"name": "r²SCAN, from the harmonic vibrations at Γ and the Born charges", "program": "dft", "known_error": "In our tests of r²SCAN on 200 measured infrared and Raman lines of 41 crystals, half of the frequencies were within 1.6% and nine in ten within 7%, soft ones worst, but no intensity was compared with a measurement."}, "notes": ["Only a few kinds of bond are examined in naming a mode's motion, so it may also stretch others.", "The lines are at their harmonic, transverse frequencies. Stability away from Γ wasn't calculated. Intensities are areas, averaged over directions and for a mole of the formula as it's written. A relative one has the largest as 100, and is null where symmetry forbids the line. Brackets give the direction of the field that is absorbed. Only the main shares of the kinetic energy are given.", "The remaining notes are on the crystal's structure and ground state.", "The gap in r²SCAN is typically 20 to 30% too narrow, by our tests."], "caution": "Some of these results are doubtful; see the notes after them.", "values": {"infrared_active_lines": 10, "strongest_line_cm-1": 483, "its_intensity_km_per_mol": 1378, "total_intensity_km_per_mol": 3580, "highest_polar_longitudinal_frequency_cm-1": 830, "lines": [{"frequency_cm-1": 87, "symmetry": "B2", "relative_intensity": null, "raman_active": true, "kinetic_energy": "O 100%", "motion": "bends SeO₅ groups"}, {"frequency_cm-1": 91, "symmetry": "E (⊥ c)", "relative_intensity": 5, "raman_active": true, "kinetic_energy": "Ba 59%, O 40%"}, {"frequency_cm-1": 116, "symmetry": "E (⊥ c)", "relative_intensity": 3, "raman_active": true, "kinetic_energy": "O 56%, Ba 44%"}, {"frequency_cm-1": 123, "symmetry": "B1", "relative_intensity": null, "raman_active": true, "kinetic_energy": "Ba 100%"}, {"frequency_cm-1": 132, "symmetry": "A1 (∥ c)", "relative_intensity": 21, "raman_active": true, "kinetic_energy": "Ba 37%, Se 33%, O 31%", "motion": "shifts SeO₅ groups"}, {"frequency_cm-1": 143, "symmetry": "E (⊥ c)", "relative_intensity": 29, "raman_active": true, "kinetic_energy": "O 36%, Ba 34%, Se 30%", "motion": "shifts SeO₅ groups"}, {"frequency_cm-1": 173, "symmetry": "A2", "relative_intensity": null, "raman_active": false, "kinetic_energy": "O 100%", "motion": "turns SeO₅ groups"}, {"frequency_cm-1": 379, "symmetry": "E (⊥ c)", "relative_intensity": 0, "raman_active": true, "kinetic_energy": "O 98%", "motion": "bends SeO₅ groups"}, {"frequency_cm-1": 414, "symmetry": "A1 (∥ c)", "relative_intensity": 22, "raman_active": true, "kinetic_energy": "O 71%, Se 29%", "motion": "bends SeO₅ groups"}, {"frequency_cm-1": 483, "symmetry": "E (⊥ c)", "relative_intensity": 100, "raman_active": true, "kinetic_energy": "O 65%, Se 35%", "motion": "bends SeO₅ groups"}, {"frequency_cm-1": 549, "symmetry": "B2", "relative_intensity": null, "raman_active": true, "kinetic_energy": "O 100%", "motion": "stretches Se–O antisymmetrically"}, {"frequency_cm-1": 553, "symmetry": "B1", "relative_intensity": null, "raman_active": true, "kinetic_energy": "O 100%", "motion": "bends SeO₅ groups"}, {"frequency_cm-1": 640, "symmetry": "E (⊥ c)", "relative_intensity": 50, "raman_active": true, "kinetic_energy": "O 86%", "motion": "stretches Se–O antisymmetrically"}, {"frequency_cm-1": 675, "symmetry": "A1 (∥ c)", "relative_intensity": 12, "raman_active": true, "kinetic_energy": "O 95%", "motion": "stretches Se–O"}, {"frequency_cm-1": 809, "symmetry": "A1 (∥ c)", "relative_intensity": 17, "raman_active": true, "kinetic_energy": "O 85%, Se 15%", "motion": "stretches Se–O"}]}, "structure": {"cell": {"a": 5.99, "c": 7.648}, "sites": [["Ba", "4b", 0, 0.5, 0], ["Se", "2a", 0, 0, 0.2294], ["O", "2a", 0, 0, 0.0107], ["O", "8c", 0.2044, 0.2044, 0.2781]], "relaxed_in": "r²SCAN", "starting_structure": "a calculated one from the Alexandria database"}, "ground_state": {"method": "r²SCAN", "program": "dft", "energy_above_hull_meV_per_atom": 28, "magnetic_order": "none"}, "notes_on_the_results": {"notes": ["By symmetry, the optical modes are 2B1 + 2B2, seen in Raman spectra alone; 4A1 + 6E, seen in both Raman and infrared spectra; and A2, seen in neither.", "The Born charges, as means over directions and each element's atoms, are 2.65 for Ba, 3.39 for Se and −1.74 for O. A line's dipole needn't follow from the mean Born charges, since their principal values run from 2.45 to 3.86 for Se and from −2.11 to −1.38 for O.", "In this method a strain lowers the structure's energy, so it is mechanically unstable, and these values are for it undistorted."]}, "run_times": {"this_property": ["r²SCAN DFPT Γ-point phonons, permittivity and Born charges with their ground state (8 atoms, 5×5×5 k-mesh, further k-points of its own for the field's response): 19 s on 16 vCPUs (AMD EPYC)."]}}